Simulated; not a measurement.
{"formula": "Ge", "crystal": "Ge", "space_group": "Fd-3m", "property": "how much a point defect lowers the lattice thermal conductivity", "of": {"defect": "Pt between the atoms", "charge": 0, "unpaired_electrons": 0, "masses_amu": {"Pt": 195.1}, "1e20_per_cm3_as_percent_of_the_atoms": 0.23}, "series": ["Defects between the atoms in Ge, at a charge of 0, as scatterers of heat", "Pt between the atoms in Ge, at each charge, as a scatterer of heat", "Pt between the atoms in different crystals, at a charge of 0, as a scatterer of heat"], "method": {"programs": "VASP 6.6.1 for the forces, phono3py 4.13 for three-phonon scattering and the Boltzmann equation, FourPhonon 1.3 for four-phonon scattering, and our own scripts for the sum over the three lowest branches, isotope scattering (by Tamura's formula), relaxations, force constants and T-matrix", "steps": ["The defect's spin and starting structure were taken from a separate search of ours in VASP, among several structures. By that search's energies in r²SCAN, set against HSE06's band edges, this is its stable charge for Fermi levels from 0 to 0.76 eV above the valence-band top, in a gap of 0.76 eV.", "It was relaxed in r²SCAN in supercells of 64 and 216 sites, and from r²SCAN's structure in HSE06 and in PBEsol in 64, each at that method's own lattice constants. Since one k-point can distort a defect in the small supercell, r²SCAN relaxed it there with 4 symmetric ones, and the force that one alone then leaves was taken out of the other two methods' relaxations. Its distances and stretching constants are given for the large supercell in r²SCAN, and for the small one in the other two.", "In each of those, force constants were calculated for the guest and its first neighbours, and for any far-moved or spin-bearing atoms and their neighbours, by moves of ±0.02 Å, with symmetry used for equivalent atoms. In r²SCAN's small supercell that was done for the nearest 15 atoms, out to about the second neighbours, and every method takes the outer ones' part from there. HSE06 and PBEsol take the change from the small supercell to the large one from r²SCAN. Further out, to about 11 Å, the change in the force constants comes from the defect's strain and the pure crystal's third-order constants.", "Each phonon's rate of scattering is the T-matrix's, which holds to all orders for one defect in an endless crystal (after Mingo and others, 2010). It's averaged over the defect's orientations, multiplied by the concentration, and added to the phonon's other rates. A rate that is given for a frequency is a weighted mean over the phonons within about 12% of it, each scaled to it as the fourth power (or within about 20% and as the square, for the pure crystal's). So near a sharp resonance it can be far from the rate at that very frequency. Mass and bonds interfere, so their separate parts don't add up to the whole. A resonance here is a frequency at which one scattering channel's phase shift rises through an odd multiple of π/2, where that channel scatters as strongly as it can. It may be sharp or very broad, and is counted only if the shift goes on by at least 0.1π before it falls back. The shifts are found with the crystal's spectrum smoothed over about 0.2% of its highest frequency, so a resonance that needs a sharper feature of that spectrum, such as a flat band's edge, isn't counted. In 200 tests on coarser grids of frequencies and wavevectors, 96% gave the same result within 3%. In the others the lowest resonance moved by up to 60%, or was found on only one grid.", "The pure crystal was relaxed in each method, at 0 K and with no thermal expansion. HSE06's was relaxed in r²SCAN with the hybrid's change in the forces and stress added, as found in a supercell of 64 atoms.", "Its harmonic force constants come from moving each atom by ±0.02 Å, in r²SCAN in a supercell of 216 atoms. HSE06's and PBEsol's are those, plus the method's own difference from r²SCAN in 64 atoms. Each supercell has one k-point, away from Γ, and a cutoff of 420 eV. The host's Ge has its d shell in the PAW core.", "Its third- and fourth-order constants were fitted to the forces in small, randomly shaken supercells, in r²SCAN and in PBEsol. HSE06 has no fit of its own. It takes r²SCAN's, with the third order multiplied by 1.01, the ratio of the two methods' cubic forces in one shaken supercell.", "The conductivity is the lattice's alone, with three-phonon, four-phonon and natural isotope scattering, and is a mean over directions unless one is named. Relaxation times were summed over a mesh of 29,791 wavevectors, except in the three lowest branches, which our own script summed over 6,000 distinct ones that crowd towards Γ. There the three- and four-phonon rates are interpolated, with the three-phonon ones near Γ calculated on meshes two and four times as fine. For longer waves than were calculated, both are taken to fall as the square of the frequency. What the full solution of the Boltzmann equation adds to the relaxation times' result was taken from a mesh of 9,261 wavevectors, and the tunnelling between branches was added."], "known_error": "This method missed our pass mark against measurements at 300 K. For 11 impurities that give few free carriers, r²SCAN's added thermal resistivity is typically off by a factor of 1.6, either way, where the mark was 1.5. The worst three are off by 2.5 to 3, and the conductivity itself typically by 22%. Of 21 pairs of their samples that differ clearly, 15 are in the right order. A twelfth impurity gave no result. No interstitial is in that check. The change in the force constants is cut off beyond the nearest atoms, in every method alike. Against r²SCAN's own forces for a frozen sound wave, on ten dopants, that put the bonds' part of the scattering off by about 10% in the middle of the acoustic band, and by a typical factor of 1.5 (2.7 at worst) at the lowest frequencies tested, either way. Against published calculations of 12 defects, r²SCAN's added resistivity is within 40% for nine. For three shallow dopants it's about two to four times smaller than theirs, which we haven't explained."}, "results": {"r²SCAN": {"mean_conductivity_at_300_K_W_per_m_K": {"pure": 57.9, "1e17 per cm³": 57.6, "1e18 per cm³": 55.4, "1e19 per cm³": 46.9, "1e20 per cm³": 25.8, "1e21 per cm³": 8.27}, "defects_per_cm3_that_lower_it_by": {"a tenth": 3.5e+18, "half": 7.4e+19}, "with_1e20_defects_per_cm3": {"fall_at_300_K_percent": 55, "added_thermal_resistivity_at_300_K_m_K_per_kW": 21, "conductivity_at_300_K_with_part_of_the_scattering_W_per_m_K": {"the change of the bonds alone, as if the guest had no mass": 33.3}, "other_conductivities_W_per_m_K": {"at 200 K": {"pure": 90.7, "with_defects": 33.5}, "at 400 K": {"pure": 42.4, "with_defects": 21.3}, "at 600 K": {"pure": 27.0, "with_defects": 15.9}, "with boundaries that limit free paths to 20 nm, at 300 K": {"pure": 8.64, "with_defects": 6.23}, "with boundaries that limit free paths to 100 nm, at 300 K": {"pure": 19.9, "with_defects": 10.9}, "with boundaries that limit free paths to 1000 nm, at 300 K": {"pure": 37.5, "with_defects": 16.1}}, "below_which_half_of_the_heat_is_carried_by_relaxation_times_at_300_K": {"frequency_THz": {"pure": 1.7}, "free_path_nm": {"pure": 270}}, "mean_scattering_rates_of_phonons_at_300_K_per_ns": {"0.5 THz": {"in_the_pure_crystal": 0.72}, "1 THz": {"in_the_pure_crystal": 3.2}, "1.5 THz": {"in_the_pure_crystal": 8.7}, "2 THz": {"in_the_pure_crystal": 21}, "4 THz": {"in_the_pure_crystal": 55}}}, "lowest_resonance": {"frequency_THz": 1.2}, "the_guest's_neighbours": [{"to": "6 Ge", "distance_Å": 2.5, "stretching_constant_eV_per_Å2": 4.7}], "principal_stiffnesses_against_moving_that_atom_alone_eV_per_Å2": {"Pt": [1.8, 7.1, 7.1]}}, "HSE06": {"mean_conductivity_at_300_K_W_per_m_K": {"pure": 63.6, "1e17 per cm³": 63.3, "1e18 per cm³": 60.7, "1e19 per cm³": 50.0, "1e20 per cm³": 27.2, "1e21 per cm³": 8.81}, "defects_per_cm3_that_lower_it_by": {"a tenth": 2.8e+18, "half": 6.5e+19}, "with_1e20_defects_per_cm3": {"fall_at_300_K_percent": 57, "added_thermal_resistivity_at_300_K_m_K_per_kW": 21, "conductivity_at_300_K_with_part_of_the_scattering_W_per_m_K": {"the change of the bonds alone, as if the guest had no mass": 37.4}, "other_conductivities_W_per_m_K": {"at 200 K": {"pure": 99.6, "with_defects": 35.4}, "at 400 K": {"pure": 46.5, "with_defects": 22.4}, "at 600 K": {"pure": 29.7, "with_defects": 16.7}, "with boundaries that limit free paths to 20 nm, at 300 K": {"pure": 8.86, "with_defects": 6.33}, "with boundaries that limit free paths to 100 nm, at 300 K": {"pure": 20.7, "with_defects": 11.0}, "with boundaries that limit free paths to 1000 nm, at 300 K": {"pure": 39.8, "with_defects": 16.2}}, "below_which_half_of_the_heat_is_carried_by_relaxation_times_at_300_K": {"frequency_THz": {"pure": 1.7}, "free_path_nm": {"pure": 320}}, "mean_scattering_rates_of_phonons_at_300_K_per_ns": {"0.5 THz": {"in_the_pure_crystal": 0.64}, "1 THz": {"in_the_pure_crystal": 2.8}, "1.5 THz": {"in_the_pure_crystal": 8.0}, "2 THz": {"in_the_pure_crystal": 18}}}, "lowest_resonance": {"frequency_THz": 1.1}, "the_guest's_neighbours": [{"to": "6 Ge", "distance_Å": 2.5, "stretching_constant_eV_per_Å2": 4.9}], "principal_stiffnesses_against_moving_that_atom_alone_eV_per_Å2": {"Pt": [1.6, 7.5, 7.5]}}, "PBEsol": {"mean_conductivity_at_300_K_W_per_m_K": {"pure": 48.4, "1e17 per cm³": 48.1, "1e18 per cm³": 45.9, "1e19 per cm³": 37.7, "1e20 per cm³": 20.9, "1e21 per cm³": 7.19}, "defects_per_cm3_that_lower_it_by": {"a tenth": 2.5e+18, "half": 6.6e+19}, "with_1e20_defects_per_cm3": {"fall_at_300_K_percent": 57, "added_thermal_resistivity_at_300_K_m_K_per_kW": 27, "conductivity_at_300_K_with_part_of_the_scattering_W_per_m_K": {"the change of the bonds alone, as if the guest had no mass": 27.6}, "other_conductivities_W_per_m_K": {"at 200 K": {"pure": 77.1, "with_defects": 27.7}, "at 400 K": {"pure": 35.0, "with_defects": 17.1}, "at 600 K": {"pure": 21.8, "with_defects": 12.4}, "with boundaries that limit free paths to 20 nm, at 300 K": {"pure": 7.3, "with_defects": 5.24}, "with boundaries that limit free paths to 100 nm, at 300 K": {"pure": 16.0, "with_defects": 8.82}, "with boundaries that limit free paths to 1000 nm, at 300 K": {"pure": 30.3, "with_defects": 12.7}}, "below_which_half_of_the_heat_is_carried_by_relaxation_times_at_300_K": {"frequency_THz": {"pure": 1.4}, "free_path_nm": {"pure": 370}}, "mean_scattering_rates_of_phonons_at_300_K_per_ns": {"0.5 THz": {"in_the_pure_crystal": 0.77}, "1 THz": {"in_the_pure_crystal": 3.5}, "1.5 THz": {"in_the_pure_crystal": 12}, "2 THz": {"in_the_pure_crystal": 34}, "3 THz": {"in_the_pure_crystal": 80}, "4 THz": {"in_the_pure_crystal": 99}}}, "lowest_resonance": {"frequency_THz": 0.86}, "the_guest's_neighbours": [{"to": "6 Ge", "distance_Å": 2.51, "stretching_constant_eV_per_Å2": 4.7}], "principal_stiffnesses_against_moving_that_atom_alone_eV_per_Å2": {"Pt": [1.3, 7.3, 7.3]}}}, "structure": {"host": {"cell_in_Å": {"r²SCAN": {"a": 5.68}, "HSE06": {"a": 5.675}, "PBEsol": {"a": 5.701}}, "sites_in_r²SCAN": [["Ge", "8a", 0.125, 0.125, 0.125]], "origin_choice": 2, "starting_structure": "a measured one from the Crystallography Open Database"}, "the_guest's_place_in_r²SCAN_as_fractions_of_the_cell": [0.75, 0.5, 0.75], "nearby_atoms_in_r²SCAN_in_Å_from_the_guest_with_x_along_a_and_y_in_the_plane_of_a_and_b": [["Pt", 0.0, 0.0, 0.0], ["Ge", 2.26, 0.75, -0.75], ["Ge", -0.75, -2.26, -0.75], ["Ge", -0.75, 0.75, 2.26], ["Ge", 0.75, 2.26, 0.75], ["Ge", 0.75, -0.75, -2.26], ["Ge", -2.26, -0.75, 0.75], ["Ge", 2.1, -2.1, 2.1], ["Ge", -2.1, 2.1, -2.1], ["Ge", 3.59, -0.71, 0.71], ["Ge", 0.71, -0.71, 3.59], ["Ge", 0.71, -3.59, 0.71], ["Ge", -0.71, 0.71, -3.59], ["Ge", -0.71, 3.59, -0.71], ["Ge", -3.59, 0.71, -0.71]]}, "notes": {"on all the methods": ["These values are for this defect alone, spread at random, with no clusters or precipitates. The higher concentrations may be far more than the crystal can dissolve.", "Spin–orbit coupling is left out.", "In r²SCAN, the added resistivity at 1e20 per cm³ changes by 2.4% without the finest mesh of wavevectors, by relaxation times, and by 0.66% if the second neighbours' own force constants come from the strain alone.", "In the small supercell, one k-point leaves a force of up to 0.13 eV/Å in r²SCAN on the structure that was relaxed with several. So the defect feels its periodic images strongly there, and the other methods' differences from r²SCAN are less sure.", "The pure crystal's band gap closes, or nearly so, at Γ in PBEsol. The supercells' k-points avoid Γ, and have a gap.", "The pure crystal's own force constants and scattering rates were calculated once beforehand, in 178 core-hours, which the runs below leave out."], "on r²SCAN": ["Left free, it lost some of the symmetry of r²SCAN's structure in the small supercell, but gained only 3 meV by that. The single k-point lacks that symmetry too and is the likely cause, so it was relaxed again with the symmetry held, and that is the structure used."], "on HSE06": ["The guest is held so loosely that it would move by 0.17 Å (root mean square) along its softest direction at 300 K, against 0.08 Å in the pure crystal. Harmonic force constants describe that poorly, so these values are rough."], "on PBEsol": ["The guest is held so loosely that it would move by 0.20 Å (root mean square) along its softest direction at 300 K, against 0.09 Å in the pure crystal. Harmonic force constants describe that poorly, so these values are rough.", "Its highest filled level lies only 0.27 eV below the lowest empty one of that spin. The force constants are sensitive to that gap, and phonons may also scatter by exciting the electrons, which is left out."]}, "run_times": ["r²SCAN relaxation in VASP, 3 runs (65 to 217 atoms): 594 to 1,000 s each on 32 vCPUs (AMD EPYC).", "r²SCAN relaxation in VASP (65 atoms): 111 s on 16 vCPUs (AMD EPYC).", "r²SCAN force constants in VASP (65 atoms): 1,091 s on 16 vCPUs (AMD EPYC).", "the change in the force constants, and the supercell's stability, 4 runs: 2 to 3 s each on 4 vCPUs (AMD EPYC).", "r²SCAN force constants in VASP, 2 runs (217 atoms): 1,238 to 1,578 s each on 32 vCPUs (AMD EPYC, Intel Xeon).", "the change in the force constants, matched between the supercells, 3 runs: 1 to 2 s each on 4 vCPUs (AMD EPYC).", "the T-matrix, and the Boltzmann equation in phono3py, 3 runs: 330 to 431 s each on 16 vCPUs (AMD EPYC, Intel Xeon).", "the scattering's phase shifts, for any resonances, 3 runs: 51 to 64 s each on 16 vCPUs (AMD EPYC, Intel Xeon).", "HSE06 relaxation in VASP, 3 runs (65 atoms): 684 to 1,795 s each on 16 vCPUs (AMD EPYC, Intel Xeon).", "HSE06 force constants in VASP (65 atoms): 1,406 s on 16 vCPUs (Intel Xeon).", "PBEsol relaxation in VASP (65 atoms): 205 s on 16 vCPUs (AMD EPYC).", "PBEsol force constants in VASP (65 atoms): 339 s on 16 vCPUs (AMD EPYC)."]}